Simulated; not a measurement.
{"formula": "Sc3Sn", "space_group": "Pm-3m", "property": "electric field gradients and quadrupole couplings", "method": {"name": "r²SCAN", "program": "dft", "known_error": "In our tests on 74 crystals, none a known magnet or with a U, 83 quadrupole couplings lay typically 10% from the measured ones, but small ones can be far off, and in four salts with nearly degenerate d orbitals Fe's Mössbauer splittings were mostly 1.6 to 3 times too large."}, "notes": ["The gradients are for atoms at rest. Vzz is the tensor's principal value of largest size. A coupling is the size of eQVzz/h, for the isotope's tabulated quadrupole moment Q (Stone, IAEA, INDC(NDS)-0833, 2021).", "Spin–orbit coupling is left out, which can move the gradients at and beside Sn. In our tests it moved some heavy elements' by next to nothing, and Bi's in Bi₂Se₃ by over half.", "The gradients are those of the magnetic state, whose order, uneven filling of the orbitals or slight distortion can give a site a gradient or an asymmetry that the structure's symmetry forbids. Where it makes a site's atoms differ, the largest is given. An NQR line leaves out the hyperfine field of that order, which would split it.", "The remaining notes are on the crystal's structure and ground state.", "r²SCAN can give a metal moments that are too large, or that the real one lacks, and can choose the wrong order."], "caution": "The crystal's structure or ground state is in some doubt; see the notes after the results.", "structure": {"cell": {"a": 4.516}, "sites": [["Sc", "3c", 0, 0.5, 0.5], ["Sn", "1a", 0, 0, 0]], "relaxed_in": "r²SCAN", "starting_structure": "a calculated one from the Materials Project"}, "values": {"sites": {"Sc": {"Vzz_1e21_V_per_m2": -3.23, "asymmetry": 0.0, "Vzz_axis": "along ⟨100⟩", "isotope": "45Sc", "quadrupole_coupling_size_MHz": 17.2, "highest_NQR_line_MHz": 3.69}, "Sn": {"Vzz_1e21_V_per_m2": 0.0}}}, "ground_state": {"method": "r²SCAN", "program": "dft", "energy_above_hull_meV_per_atom": 7, "magnetic_order": "ferromagnetic"}, "notes_on_the_results": {"notes": ["Among the atoms of Sc, Vzz lies along 3 different directions.", "The remaining notes are on the crystal's structure and ground state.", "The crystal lies 7 meV per atom above another structure of this formula, one from the Materials Project in space group P6_3/mmc."]}, "run_times": {"this_property": ["r²SCAN single point with electric field gradients (4 atoms, 11,664 k-points, spin-polarised): 35 s on 16 vCPUs (AMD EPYC).", "r²SCAN single point with electric field gradients (4 atoms, 4,394 k-points, spin-polarised): 48 s on 4 vCPUs (AMD EPYC).", "Together these used 13 vCPU-minutes."]}}